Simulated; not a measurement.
{"property": "core-level binding energies and their shifts (XPS)", "surface": "bare cubic TaN(100), distorted", "species": "NO (nitric oxide), adsorbed whole. Its N is bonded to 1 Ta of the surface; its O is bonded to 1 Ta of the surface. Within the slab 1 Ta–N bond opened.", "series": ["Core levels after adsorption of light diatomic gases on bare cubic TaN(100), distorted, changing the molecule"], "slab": "The slab was cut from the bulk crystal, with 3 atomic layers. The lowest is held at the bulk's places. The best arrangements from annealing with the learned potential PET-MAD-S were at most 0.01 eV lower in DFT. Here its cell has 48 Ta, 49 N and O in all, on 1.54 nm², which makes 0.65 of the added species per nm². Real cubic TaN has vacancies. This perfect, thin slab distorts, which lifts one top N in four and lowers the energy by about 0.17 eV for each top Ta. That pattern is this cell's, not a measured one, and an adsorbate can change it. The clean face is metastable, as a rearranged form of a slab of 64 atoms lies about 0.9 eV lower in r²SCAN+rVV10.", "definition": "A binding energy is the energy that takes one electron out of that atom's core shell, with the other electrons relaxed and the nuclei held, as in the main line of an X-ray photoelectron spectrum (XPS). It counts from the Fermi level. For a shift from a gas, the clean face's work function is added. A shift is this line less the other, so that a positive one is a higher binding energy. Its initial-state part is the change in the depth of the shell's Kohn–Sham level without a hole, and its final-state part is the rest, which is negative where the hole is better screened. Satellites, multiplets and vibrations are left out.", "method": "Plane-wave PAW DFT in VASP 6.6.1, in r²SCAN, RPBE and PBEsol, all on that one structure, with a cutoff of 450 eV, real-space projectors, Gaussian smearing of 0.15 eV, a Γ-centred 3×3 mesh, and the Coulomb kernel cut off across the vacuum. The PAW files are Ta_pv, N_GW and O. Each energy is the difference of two self-consistent total energies, with and without the hole (ΔSCF). The hole is spherical and has no spin, and the rest of the core is frozen. The runs have no spin. The electron goes to the Fermi level. Our own classical correction, for a charge and its mirror image with the calculated dipole, takes out the repulsion of the hole's periodic images. Charges are Bader's, from critic2, and count the hole's own. They're only a rough guide to a shift, since a hole makes its atom's basin swell, and the border between two atoms of one element moves easily. So a species' gain of Bader electrons overstates what the hole draws from the slab, most of all where its atom is bonded to the surface. A bond here is a distance within about 0.4 Å of the sum of two covalent radii.", "scale": "The calculation gives only differences, so each functional is made to match one measured line of each element, which no shift depends on: O 1s at 539.9 eV in H2O gas (as given by Ozaki et al., 2016); N 1s at 405.52 eV in NH3 gas (as given by Jana and Herbert, 2023); Ta 4f7/2 at 21.6 eV from the Fermi level in tantalum (as given by the X-Ray Data Booklet).", "known_errors": "Our lab check was on faces of metals, clean and with atoms or small molecules. r²SCAN missed 19 measured shifts of the substrate's own top atoms by 0.07 eV on average, or 20% of their mean size (RPBE by 0.06 eV and PBEsol by 0.06 eV), and by 0.1 at most, and had the right sign in 15 of the 15 of 0.2 eV or more. It missed 34 binding energies by 0.20 eV on average, or 0.05% (RPBE by 0.26 eV and PBEsol by 0.27 eV), and by 0.7 at most. In a change of those from one species or surface to another it missed by 0.29 eV, or 23% of the changes' mean size. That met our own marks. It had no case like this one, with such a species on this sort of substrate, so these values' errors may be larger. The scale of Ta is set in a metallic crystal, and carries over to other materials less well. On such scales r²SCAN's binding energies of gases were off from measurements by -0.1 to +0.1 eV for Sn, -1.2 to -0.3 eV for Ti, -1.1 to -0.3 eV for Cr, +0.3 to +0.4 eV for Fe and +0.2 to +0.9 eV for Co (at most 0.3%), and no other element was tested. A distance between such a line and another element's has that error too, and shifts between like compounds should be surer. On the molecules by which we chose the PAW files, r²SCAN's shifts differed on average from those of all-electron PySCF, whose whole core relaxes, by 0.03 eV for O (2%; 8 molecules; 0.05 eV in the final-state part alone), 0.04 eV for N (1%; 8 molecules; 0.02 eV in the final-state part alone) and 0.19 eV for Ta (6%; 3 molecules; 0.07 eV in the final-state part alone). In tests on Al, Cu or Ru, a line moved by 0.02 eV on average and 0.07 at most with the holes twice as far apart, at the same coverage (6 holes, in PBEsol); by 0.01 eV on average and 0.02 at most with a finer k-mesh (6 holes, in PBEsol); by 0.04 eV on average and 0.14 at most with a cutoff of 600 eV and exact projectors (6 holes, in r²SCAN). At the top of a tall species the holes' distance moved one by 0.11 eV. No thicker slab of a metal was tested. No shift of a surface species from a free molecule was checked against measurements, and such a one also has the error of the face's vacuum level. The lines are for this coverage, and include the field of the species in the other cells. In three PBEsol tests outside metals, a quarter of the coverage moved a line by 0.14 to 0.37 eV, or 14 to 27% of the species' change to the vacuum level. A line also depends on its structure: bonds 0.02 Å shorter moved one molecule's Hf 4f by 0.22 eV.", "substrate": {"about": "Its own lines are of a hole in a supercell of 128 atoms of the bulk crystal, at the slab's calculated lattice. The scales' crystals have lattices of their own, so even a pure metal's line can differ a little from the one that sets its scale.", "doubt": "Ta's levels in the clean slab's middle lie 0.8 eV higher than the bulk's, from the Fermi level in r²SCAN. So the slab is probably too thin, or too distorted, and its lines and shifts may be off by as much.", "binding_energy_eV": {"Ta 4f7/2": {"r²SCAN": 24.02, "RPBE": 23.92, "PBEsol": 23.89}, "N 1s": {"r²SCAN": 398.42, "RPBE": 398.45, "PBEsol": 398.64}}, "clean_face's_work_function_eV": {"r²SCAN": 3.28, "RPBE": 3.18, "PBEsol": 3.49}, "work_function_with_the_species_in_r²SCAN_eV": 3.68}, "lines": [{"line": "O 1s", "atom": "O1", "which_is": "O in NO, bonded to N, and to Ta of the surface", "atoms_like_it_with_itself": 1, "bond_lengths_ang": {"N": [1.36], "surface Ta": [1.99]}, "height_over_the_clean_face's_outermost_heavy_atom_ang": 1.7, "binding_energy_eV": {"r²SCAN": 531.91, "RPBE": 531.86, "PBEsol": 532.0}, "shifts": [{"from": "free H2O's O bonded to 2 H", "eV": {"r²SCAN": -4.71, "RPBE": -4.85, "PBEsol": -4.41}, "initial-state_part_in_r²SCAN_eV": 0.6, "final-state_part_in_r²SCAN_eV": -5.31}], "in_r²SCAN": {"bader_charge_without_and_with_the_hole_e": [-0.75, -0.5], "species'_gain_of_bader_electrons_with_the_hole": 0.72, "correction_for_the_hole's_images_already_included_eV": -0.01}}, {"line": "N 1s", "atom": "N2", "which_is": "N in NO, bonded to O, and to Ta of the surface", "atoms_like_it_with_itself": 1, "bond_lengths_ang": {"O": [1.36], "surface Ta": [1.83]}, "height_over_the_clean_face's_outermost_heavy_atom_ang": 1.4, "binding_energy_eV": {"r²SCAN": 397.62, "RPBE": 397.6, "PBEsol": 397.78}, "shifts": [{"from": "the substrate's own line", "eV": {"r²SCAN": -0.8, "RPBE": -0.85, "PBEsol": -0.86}, "initial-state_part_in_r²SCAN_eV": -0.86, "final-state_part_in_r²SCAN_eV": 0.06}, {"from": "free NH3's N bonded to 3 H", "eV": {"r²SCAN": -4.62, "RPBE": -4.74, "PBEsol": -4.25}, "initial-state_part_in_r²SCAN_eV": 0.71, "final-state_part_in_r²SCAN_eV": -5.33}], "in_r²SCAN": {"bader_charge_without_and_with_the_hole_e": [-0.53, -0.6], "species'_gain_of_bader_electrons_with_the_hole": 0.87, "correction_for_the_hole's_images_already_included_eV": 0.0}}, {"line": "Ta 4f7/2", "atom": "Ta3", "which_is": "surface Ta bonded to 5 N, and to O of the species", "atoms_like_it_with_itself": 1, "bond_lengths_ang": {"N": [1.98, 2.03, 2.08, 2.55, 2.59], "species O": [1.99]}, "height_over_the_clean_face's_outermost_heavy_atom_ang": 0.0, "binding_energy_eV": {"r²SCAN": 24.45, "RPBE": 24.2, "PBEsol": 24.13}, "shifts": [{"from": "the substrate's own line", "eV": {"r²SCAN": 0.43, "RPBE": 0.28, "PBEsol": 0.24}, "initial-state_part_in_r²SCAN_eV": 0.17, "final-state_part_in_r²SCAN_eV": 0.26}], "in_r²SCAN": {"bader_charge_without_and_with_the_hole_e": [2.31, 1.87], "correction_for_the_hole's_images_already_included_eV": 0.0}}, {"line": "Ta 4f7/2", "atom": "Ta4", "which_is": "surface Ta bonded to 5 N, and to N of the species", "atoms_like_it_with_itself": 1, "bond_lengths_ang": {"N": [2.22, 2.22, 2.22, 2.3, 2.47], "species N": [1.83]}, "height_over_the_clean_face's_outermost_heavy_atom_ang": -0.3, "binding_energy_eV": {"r²SCAN": 24.22, "RPBE": 23.97, "PBEsol": 23.9}, "shifts": [{"from": "the substrate's own line", "eV": {"r²SCAN": 0.2, "RPBE": 0.05, "PBEsol": 0.01}, "initial-state_part_in_r²SCAN_eV": -0.24, "final-state_part_in_r²SCAN_eV": 0.44}], "in_r²SCAN": {"bader_charge_without_and_with_the_hole_e": [2.24, 1.83], "correction_for_the_hole's_images_already_included_eV": 0.0}}], "agreement_of_the_functionals": {"shifts_whose_sign_they_agree_on": 4, "shifts_whose_sign_they_disagree_on": 0, "other_shifts_within_0.1_eV_of_zero_in_one_or_more": 1, "their_mean_span": "0.27 eV, or 13% of the shifts' mean size"}, "clean_face's_top_atoms'_binding_energies_in_r²SCAN_eV": ["N bonded to 5 Ta, 0.0 Å deep: 397.65", "Ta bonded to 5 N, 0.7 Å deep: 23.85", "N bonded to 5 Ta, 0.6 Å deep: 397.33"], "structure": {"about": "In Å, with z along the outward normal. The atoms with lines are numbered, and the rest of the species and the slab's nearest atoms follow.", "cell_ang": [[12.409, 0.0, 0.0], [0.0, 12.409, 0.0], [0.0, 0.0, 17.0]], "atoms": ["O1 0.00 0.00 0.00", "N2 1.33 0.03 -0.29", "Ta3 -1.08 -0.01 -1.67", "Ta4 2.15 0.03 -1.92", "N -0.83 -0.01 -3.64", "N -2.38 -1.56 -1.82", "N -2.37 1.59 -1.97", "N 0.75 1.71 -2.30", "N 0.76 -1.65 -2.30", "N 3.77 1.55 -1.99", "N 3.82 -1.54 -2.17", "N 2.37 0.03 -4.38", "Ta -3.99 -0.06 -2.32", "Ta 2.39 3.17 -2.38", "Ta -2.32 -1.36 -4.30", "Ta 5.34 0.10 -2.36", "Ta 0.64 -1.32 -4.46", "Ta 0.60 1.41 -4.43", "Ta -0.84 -3.19 -2.36", "Ta 2.42 -3.20 -2.37", "Ta -2.14 1.50 -4.43", "Ta -0.91 3.25 -2.38", "Ta 3.95 1.55 -4.34", "Ta 3.78 -1.71 -4.43"]}, "run_times": ["the ground state of a slab in VASP, in PBEsol and then RPBE and then r²SCAN (98 atoms): 1,550 s on 16 vCPUs (Intel Xeon).", "a core hole of a slab in VASP, in PBEsol and then RPBE and then r²SCAN, 4 runs (98 atoms): 1,395 to 2,229 s each on 16 vCPUs (AMD EPYC, Intel Xeon)."]}